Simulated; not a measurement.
{"series": "Wet etching of Si(OH)₃–Si(GeH₃)₃, with 3 further water molecules", "what_changes": "the etchant", "about": "These values are gathered from the members' own records, and the series may have further members that aren't given here. A pair of members is compared in the methods that have both. The methods disagree on it if two put it in opposite orders, each by more than any stated margin, and it's otherwise too close to tell if one is within that margin. Signs are counted likewise. A percentage is null where the mean size is within the margin. Agreement between methods doesn't show that they're right.", "quantities": [{"quantity": "the free-energy barrier at 25 °C, in kJ/mol, as the largest rise from the separate reactants, their complex or an intermediate", "methods_and_checks": ["Each cluster is a free molecule, whose name gives the bond that breaks after a dash, or as atoms 1 and 2 of its SMILES, and one step's rate isn't a film's etch rate. The functionals' values are def2-TZVPD single points by PySCF 2.15.1, in SMD water unless another continuum is named, on B3LYP-D4's structures, which a learned potential proposed, and with B3LYP-D4's vibrations. Any CCSD(T) is Psi4 1.11's DLPNO, with MP2's correction to the basis limit and ωB97M-V's solvation. The separate reactants are the cluster alone, and the etchant with its waters, each at 1 mol/L but for water, which is pure. Every method's barrier is along the path whose top is the lowest found by ωB97M-V, though it may start from a minimum beside that path, and every method's highest free energy is on that same path, which needn't be the lowest by the other methods. These calculations missed their check against measurements. ωB97M-V's barriers are 13 kJ/mol (17%) off on average for molecules in water, and order 49 of 53 clearly different pairs rightly, but its differences are about as far off as the measured ones are large. Against films' etch rates it's 27 kJ/mol (30%) off for Si, Ge and their compounds, and 44 (54%) too low for metals' oxides. It orders only 24 of 35 clear pairs of films rightly, and wrongly makes nitride faster than silica in dilute HF, and Ge slower than Si in H₂O₂.", {"for": ["OH⁻"], "about": "Water's own path also runs in such a bath, so a barrier above water's doesn't mean that this etchant slows the step."}, {"for": ["H₂O₂, as an oxidant", "HO₂⁻, as an oxidant", "peracetic acid, as an oxidant"], "about": "In our oxidations by peroxides, ωB97M-V is on average 14 kJ/mol (about 12% of the barrier) above CCSD(T) at 100 highest saddles whose O–O is over 1.7 Å, by up to 49, but on average level with it at 292 shorter ones. So a barrier with a long O–O is probably too high, and its choice between two mechanisms with unlike O–O lengths is unreliable."}, {"for": ["H₂O₂, as an oxidant", "HO₂⁻, as an oxidant", "peracetic acid, as an oxidant"], "about": "The products' complex is the lowest oxidised form that was found, which may lie further steps beyond the last saddle."}], "members": [{"member": "water", "note": "Direct.", "ωB97M-V": 83.4, "PBE0-D3(BJ)": 81.4, "r²SCAN-D4": 73.9, "LC-ωPBE-D3(BJ)": 96.8, "ωB97M-V in C-PCM": 88.2}, {"member": "OH⁻", "note": "Associative.", "ωB97M-V": 54.4, "PBE0-D3(BJ)": 64.0, "r²SCAN-D4": 58.6, "LC-ωPBE-D3(BJ)": 56.0, "ωB97M-V in C-PCM": 52.0}, {"member": "HF", "note": "Associative.", "ωB97M-V": 58.7, "PBE0-D3(BJ)": 57.9, "r²SCAN-D4": 54.3, "LC-ωPBE-D3(BJ)": 80.2, "ωB97M-V in C-PCM": 67.5}, {"member": "F⁻", "note": "Associative.", "ωB97M-V": 40.4, "PBE0-D3(BJ)": 46.5, "r²SCAN-D4": 38.7, "LC-ωPBE-D3(BJ)": 56.1, "ωB97M-V in C-PCM": 40.0}, {"member": "HF₂⁻", "note": "Associative. Its record lists a doubt.", "ωB97M-V": 58.7, "PBE0-D3(BJ)": 60.7, "r²SCAN-D4": 53.5, "LC-ωPBE-D3(BJ)": 69.4, "ωB97M-V in C-PCM": 55.9}, {"member": "H₂O₂, as an oxidant", "note": "Oxidation in several steps.", "ωB97M-V": 98.3, "PBE0-D3(BJ)": 83.0, "r²SCAN-D4": 54.1, "LC-ωPBE-D3(BJ)": 118.7, "ωB97M-V in C-PCM": 106.7}, {"member": "HO₂⁻, as an oxidant", "note": "Oxidation in several steps.", "ωB97M-V": 41.8, "PBE0-D3(BJ)": 47.8, "r²SCAN-D4": 44.2, "LC-ωPBE-D3(BJ)": 70.2, "ωB97M-V in C-PCM": 33.6}, {"member": "peracetic acid, as an oxidant", "note": "Oxidation in several steps.", "ωB97M-V": 71.5, "PBE0-D3(BJ)": 72.2, "r²SCAN-D4": 62.0, "LC-ωPBE-D3(BJ)": 86.1, "ωB97M-V in C-PCM": 87.2}], "agreement": {"margin": 4.0, "all methods": {"on_each_member's_sign": {"agree": 8, "disagree": 0}, "on_each_pair's_order": {"agree": 14, "disagree": 7, "too_close_to_tell": 7}}, "PBE0-D3(BJ) against ωB97M-V": {"on_each_member's_sign": {"agree": 8, "disagree": 0}, "on_each_pair's_order": {"agree": 23, "disagree": 1, "too_close_to_tell": 4}, "mean_difference": 0.788, "mean_absolute_difference_as_percent_of_the_mean_size": 8.4, "mean_absolute_difference_in_changes_between_members_as_percent_of_their_mean_size": 35.6}, "r²SCAN-D4 against ωB97M-V": {"on_each_member's_sign": {"agree": 8, "disagree": 0}, "on_each_pair's_order": {"agree": 18, "disagree": 5, "too_close_to_tell": 5}, "mean_difference": -8.49, "mean_absolute_difference_as_percent_of_the_mean_size": 16.0, "mean_absolute_difference_in_changes_between_members_as_percent_of_their_mean_size": 63.6}, "LC-ωPBE-D3(BJ) against ωB97M-V": {"on_each_member's_sign": {"agree": 8, "disagree": 0}, "on_each_pair's_order": {"agree": 23, "disagree": 1, "too_close_to_tell": 4}, "mean_difference": 15.8, "mean_absolute_difference_as_percent_of_the_mean_size": 24.9, "mean_absolute_difference_in_changes_between_members_as_percent_of_their_mean_size": 39.7}, "ωB97M-V in C-PCM against ωB97M-V": {"on_each_member's_sign": {"agree": 8, "disagree": 0}, "on_each_pair's_order": {"agree": 24, "disagree": 0, "too_close_to_tell": 4}, "mean_difference": 2.99, "mean_absolute_difference_as_percent_of_the_mean_size": 10.2, "mean_absolute_difference_in_changes_between_members_as_percent_of_their_mean_size": 39.6}}}, {"quantity": "the path's highest free energy above the separate reactants at 25 °C, in kJ/mol", "methods_and_checks": ["Each cluster is a free molecule, whose name gives the bond that breaks after a dash, or as atoms 1 and 2 of its SMILES, and one step's rate isn't a film's etch rate. The functionals' values are def2-TZVPD single points by PySCF 2.15.1, in SMD water unless another continuum is named, on B3LYP-D4's structures, which a learned potential proposed, and with B3LYP-D4's vibrations. Any CCSD(T) is Psi4 1.11's DLPNO, with MP2's correction to the basis limit and ωB97M-V's solvation. The separate reactants are the cluster alone, and the etchant with its waters, each at 1 mol/L but for water, which is pure. Every method's barrier is along the path whose top is the lowest found by ωB97M-V, though it may start from a minimum beside that path, and every method's highest free energy is on that same path, which needn't be the lowest by the other methods. These calculations missed their check against measurements. ωB97M-V's barriers are 13 kJ/mol (17%) off on average for molecules in water, and order 49 of 53 clearly different pairs rightly, but its differences are about as far off as the measured ones are large. Against films' etch rates it's 27 kJ/mol (30%) off for Si, Ge and their compounds, and 44 (54%) too low for metals' oxides. It orders only 24 of 35 clear pairs of films rightly, and wrongly makes nitride faster than silica in dilute HF, and Ge slower than Si in H₂O₂.", {"for": ["OH⁻"], "about": "Water's own path also runs in such a bath, so a barrier above water's doesn't mean that this etchant slows the step."}, {"for": ["H₂O₂, as an oxidant", "HO₂⁻, as an oxidant", "peracetic acid, as an oxidant"], "about": "In our oxidations by peroxides, ωB97M-V is on average 14 kJ/mol (about 12% of the barrier) above CCSD(T) at 100 highest saddles whose O–O is over 1.7 Å, by up to 49, but on average level with it at 292 shorter ones. So a barrier with a long O–O is probably too high, and its choice between two mechanisms with unlike O–O lengths is unreliable."}, {"for": ["H₂O₂, as an oxidant", "HO₂⁻, as an oxidant", "peracetic acid, as an oxidant"], "about": "The products' complex is the lowest oxidised form that was found, which may lie further steps beyond the last saddle."}], "members": [{"member": "water", "ωB97M-V": 83.4, "PBE0-D3(BJ)": 79.6, "r²SCAN-D4": 73.0, "LC-ωPBE-D3(BJ)": 96.8, "ωB97M-V in C-PCM": 88.2}, {"member": "OH⁻", "ωB97M-V": 35.8, "PBE0-D3(BJ)": 41.7, "r²SCAN-D4": 33.3, "LC-ωPBE-D3(BJ)": 44.1, "ωB97M-V in C-PCM": 32.4}, {"member": "HF", "ωB97M-V": 58.7, "PBE0-D3(BJ)": 57.9, "r²SCAN-D4": 54.3, "LC-ωPBE-D3(BJ)": 80.2, "ωB97M-V in C-PCM": 67.5}, {"member": "F⁻", "ωB97M-V": 40.4, "PBE0-D3(BJ)": 46.5, "r²SCAN-D4": 38.7, "LC-ωPBE-D3(BJ)": 56.1, "ωB97M-V in C-PCM": 40.0}, {"member": "HF₂⁻", "ωB97M-V": 58.7, "PBE0-D3(BJ)": 60.7, "r²SCAN-D4": 53.5, "LC-ωPBE-D3(BJ)": 69.4, "ωB97M-V in C-PCM": 55.9}, {"member": "H₂O₂, as an oxidant", "ωB97M-V": 98.3, "PBE0-D3(BJ)": 83.0, "r²SCAN-D4": 54.1, "LC-ωPBE-D3(BJ)": 118.7, "ωB97M-V in C-PCM": 106.7}, {"member": "HO₂⁻, as an oxidant", "ωB97M-V": 37.0, "PBE0-D3(BJ)": 38.0, "r²SCAN-D4": 32.3, "LC-ωPBE-D3(BJ)": 68.3, "ωB97M-V in C-PCM": 31.2}, {"member": "peracetic acid, as an oxidant", "ωB97M-V": 71.5, "PBE0-D3(BJ)": 72.2, "r²SCAN-D4": 62.0, "LC-ωPBE-D3(BJ)": 86.1, "ωB97M-V in C-PCM": 87.2}], "agreement": {"margin": 4.0, "all methods": {"on_each_member's_sign": {"agree": 8, "disagree": 0}, "on_each_pair's_order": {"agree": 19, "disagree": 3, "too_close_to_tell": 6}}, "PBE0-D3(BJ) against ωB97M-V": {"on_each_member's_sign": {"agree": 8, "disagree": 0}, "on_each_pair's_order": {"agree": 24, "disagree": 0, "too_close_to_tell": 4}, "mean_difference": -0.525, "mean_absolute_difference_as_percent_of_the_mean_size": 7.4, "mean_absolute_difference_in_changes_between_members_as_percent_of_their_mean_size": 27.1}, "r²SCAN-D4 against ωB97M-V": {"on_each_member's_sign": {"agree": 8, "disagree": 0}, "on_each_pair's_order": {"agree": 21, "disagree": 2, "too_close_to_tell": 5}, "mean_difference": -10.3, "mean_absolute_difference_as_percent_of_the_mean_size": 17.1, "mean_absolute_difference_in_changes_between_members_as_percent_of_their_mean_size": 46.3}, "LC-ωPBE-D3(BJ) against ωB97M-V": {"on_each_member's_sign": {"agree": 8, "disagree": 0}, "on_each_pair's_order": {"agree": 24, "disagree": 0, "too_close_to_tell": 4}, "mean_difference": 17.0, "mean_absolute_difference_as_percent_of_the_mean_size": 28.1, "mean_absolute_difference_in_changes_between_members_as_percent_of_their_mean_size": 31.1}, "ωB97M-V in C-PCM against ωB97M-V": {"on_each_member's_sign": {"agree": 8, "disagree": 0}, "on_each_pair's_order": {"agree": 24, "disagree": 0, "too_close_to_tell": 4}, "mean_difference": 3.16, "mean_absolute_difference_as_percent_of_the_mean_size": 10.4, "mean_absolute_difference_in_changes_between_members_as_percent_of_their_mean_size": 32.8}}}, {"quantity": "the free energy of the whole reaction with the neutral reagent, between separate molecules with no explicit water at 25 °C, in kJ/mol", "methods_and_checks": ["Each cluster is a free molecule, whose name gives the bond that breaks after a dash, or as atoms 1 and 2 of its SMILES, and one step's rate isn't a film's etch rate. The functionals' values are def2-TZVPD single points by PySCF 2.15.1, in SMD water unless another continuum is named, on B3LYP-D4's structures, which a learned potential proposed, and with B3LYP-D4's vibrations. Any CCSD(T) is Psi4 1.11's DLPNO, with MP2's correction to the basis limit and ωB97M-V's solvation. The separate reactants are the cluster alone, and the etchant with its waters, each at 1 mol/L but for water, which is pure.", "Against eight measured equilibria, ωB97M-V's net reactions are 28 kJ/mol (109%) too favourable for the four in which HF replaces a borate's OH, and 6 (47%) off on average for the rest.", {"for": ["HF"], "about": "Against the NBS tables (Wagman et al., J. Phys. Chem. Ref. Data 11, Suppl. 2, 1982), ωB97M-V in SMD hydrates a lone HF 14 kJ/mol (43%) too weakly, and a water 4 kJ/mol (16%) too strongly, which by itself makes the side with HF too high."}], "members": [{"member": "water", "ωB97M-V": -114.8, "PBE0-D3(BJ)": -94.9, "r²SCAN-D4": -110.2, "LC-ωPBE-D3(BJ)": -98.8, "CCSD(T)": -112.6, "ωB97M-V in C-PCM": -119.2}, {"member": "HF", "ωB97M-V": -148.9, "PBE0-D3(BJ)": -127.8, "r²SCAN-D4": -146.4, "LC-ωPBE-D3(BJ)": -131.8, "CCSD(T)": -147.7, "ωB97M-V in C-PCM": -151.0}, {"member": "H₂O₂, as an oxidant", "ωB97M-V": -515.1, "PBE0-D3(BJ)": -489.7, "r²SCAN-D4": -505.1, "LC-ωPBE-D3(BJ)": -503.8, "ωB97M-V in C-PCM": -514.1}, {"member": "peracetic acid, as an oxidant", "ωB97M-V": -518.5, "PBE0-D3(BJ)": -490.7, "r²SCAN-D4": -498.9, "LC-ωPBE-D3(BJ)": -508.2, "ωB97M-V in C-PCM": -515.6}], "agreement": {"margin": 4.0, "all methods": {"on_each_member's_sign": {"agree": 4, "disagree": 0}, "on_each_pair's_order": {"agree": 5, "disagree": 1}}, "PBE0-D3(BJ) against ωB97M-V": {"on_each_member's_sign": {"agree": 4, "disagree": 0}, "on_each_pair's_order": {"agree": 5, "disagree": 0, "too_close_to_tell": 1}, "mean_difference": 23.6, "mean_absolute_difference_as_percent_of_the_mean_size": 7.3, "mean_absolute_difference_in_changes_between_members_as_percent_of_their_mean_size": 1.8}, "r²SCAN-D4 against ωB97M-V": {"on_each_member's_sign": {"agree": 4, "disagree": 0}, "on_each_pair's_order": {"agree": 5, "disagree": 0, "too_close_to_tell": 1}, "mean_difference": 9.18, "mean_absolute_difference_as_percent_of_the_mean_size": 2.8, "mean_absolute_difference_in_changes_between_members_as_percent_of_their_mean_size": 3.6}, "LC-ωPBE-D3(BJ) against ωB97M-V": {"on_each_member's_sign": {"agree": 4, "disagree": 0}, "on_each_pair's_order": {"agree": 5, "disagree": 0, "too_close_to_tell": 1}, "mean_difference": 13.7, "mean_absolute_difference_as_percent_of_the_mean_size": 4.2, "mean_absolute_difference_in_changes_between_members_as_percent_of_their_mean_size": 1.6}, "ωB97M-V in C-PCM against ωB97M-V": {"on_each_member's_sign": {"agree": 4, "disagree": 0}, "on_each_pair's_order": {"agree": 5, "disagree": 0, "too_close_to_tell": 1}, "mean_difference": -0.65, "mean_absolute_difference_as_percent_of_the_mean_size": 0.8, "mean_absolute_difference_in_changes_between_members_as_percent_of_their_mean_size": 1.6}, "CCSD(T) against ωB97M-V": {"on_each_member's_sign": {"agree": 2, "disagree": 0}, "on_each_pair's_order": {"agree": 1, "disagree": 0}, "mean_difference": 1.7, "mean_absolute_difference_as_percent_of_the_mean_size": 1.3, "mean_absolute_difference_in_changes_between_members_as_percent_of_their_mean_size": 2.9}}}]}